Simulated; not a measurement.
{"series": "Core levels after adsorption of AlEt3 on β-Si₃N₄(0001)", "what_changes": "how the surface is ended", "about": "These values are gathered from the members' own records, and the series may have further members that aren't given here. A pair of members is compared in the methods that have both. The methods disagree on it if two put it in opposite orders, each by more than any stated margin, and it's otherwise too close to tell if one is within that margin. Signs are counted likewise. A percentage is null where the mean size is within the margin. Agreement between methods doesn't show that they're right.", "quantities": [{"quantity": "Al 2p3/2 binding energy from the clean face's vacuum level, in eV", "methods_and_checks": ["Plane-wave PAW DFT in VASP 6.6.1, as the difference of total energies with and without a core hole, corrected on a surface for the hole's periodic images. Each functional takes the same structure, which r²SCAN+rVV10 in our DFT code relaxed, mostly from a learned potential's proposal. Each element's binding energies are tied to one measured line, so the functionals' agreement on their size shows little, and it's their changes between members that test them. The runs have a frozen core, and on our test molecules r²SCAN's 2p shifts of Al, Si, P and S were on average 6 to 7% larger than all-electron PySCF's, by up to 0.6 eV, and some metals' were off by as large a share or more. A small shift whose initial- and final-state parts nearly cancel can be off by a larger one. A member with unlike atoms of an element gives the sort that its note names. Unless the quantity names an element, that atom can be of another element from one member to the next, as the one that binds comes first. Outside metals each face has its own zero, its vacuum level, so a change of binding energy between faces includes that of their potentials, and spectra wouldn't show it as it stands. Members can differ in their site and coverage, and their own records have the known errors."], "members": [{"member": "bare β-Si₃N₄(0001)", "note": "2p3/2 of Al in AlEt3, bonded to 3 C, and to N of the surface; its sort is unchecked against measurements", "r²SCAN": 79.4, "HSE06": 79.34, "PBEsol": 79.27}, {"member": "β-Si₃N₄(0001) with 6.0 F and 6.0 NH per nm²", "note": "2p3/2 of Al in AlEt3, bonded to 3 C, and to F of the surface; its sort is unchecked against measurements", "r²SCAN": 77.67, "HSE06": 77.62, "PBEsol": 77.59}, {"member": "β-Si₃N₄(0001) with 6.0 NH₂ and 6.0 NH per nm²", "note": "2p3/2 of Al in AlEt3, bonded to 3 C, and to N of the surface; its sort is unchecked against measurements", "r²SCAN": 75.78, "HSE06": 75.69, "PBEsol": 75.7}, {"member": "β-Si₃N₄(0001) with 6.0 OH and 6.0 NH per nm²", "note": "2p3/2 of Al in AlEt3, bonded to 3 C, and to O of the surface; its sort is unchecked against measurements", "r²SCAN": 77.51, "HSE06": 77.44, "PBEsol": 77.43}], "agreement": {"margin": 0.1, "all methods": {"on_each_member's_sign": {"agree": 4, "disagree": 0}, "on_each_pair's_order": {"agree": 6, "disagree": 0}}, "HSE06 against r²SCAN": {"on_each_member's_sign": {"agree": 4, "disagree": 0}, "on_each_pair's_order": {"agree": 6, "disagree": 0}, "mean_difference": -0.0675, "mean_absolute_difference_as_percent_of_the_mean_size": 0.1, "mean_absolute_difference_in_changes_between_members_as_percent_of_their_mean_size": 1.2}, "PBEsol against r²SCAN": {"on_each_member's_sign": {"agree": 4, "disagree": 0}, "on_each_pair's_order": {"agree": 6, "disagree": 0}, "mean_difference": -0.0925, "mean_absolute_difference_as_percent_of_the_mean_size": 0.1, "mean_absolute_difference_in_changes_between_members_as_percent_of_their_mean_size": 1.4}}}, {"quantity": "shift from free AlEt3's Al bonded to 3 C, in eV", "methods_and_checks": ["Plane-wave PAW DFT in VASP 6.6.1, as the difference of total energies with and without a core hole, corrected on a surface for the hole's periodic images. Each functional takes the same structure, which r²SCAN+rVV10 in our DFT code relaxed, mostly from a learned potential's proposal. Each element's binding energies are tied to one measured line, so the functionals' agreement on their size shows little, and it's their changes between members that test them. The runs have a frozen core, and on our test molecules r²SCAN's 2p shifts of Al, Si, P and S were on average 6 to 7% larger than all-electron PySCF's, by up to 0.6 eV, and some metals' were off by as large a share or more. A small shift whose initial- and final-state parts nearly cancel can be off by a larger one. A member with unlike atoms of an element gives the sort that its note names. Unless the quantity names an element, that atom can be of another element from one member to the next, as the one that binds comes first. Outside metals each face has its own zero, its vacuum level, so a change of binding energy between faces includes that of their potentials, and spectra wouldn't show it as it stands. Members can differ in their site and coverage, and their own records have the known errors."], "members": [{"member": "bare β-Si₃N₄(0001)", "note": "2p3/2 of Al in AlEt3, bonded to 3 C, and to N of the surface; counted from free AlEt3's Al bonded to 3 C; its sort is unchecked against measurements", "r²SCAN": 0.49, "HSE06": 0.46, "PBEsol": 0.39}, {"member": "β-Si₃N₄(0001) with 6.0 F and 6.0 NH per nm²", "note": "2p3/2 of Al in AlEt3, bonded to 3 C, and to F of the surface; counted from free AlEt3's Al bonded to 3 C; its sort is unchecked against measurements", "r²SCAN": -1.23, "HSE06": -1.26, "PBEsol": -1.28}, {"member": "β-Si₃N₄(0001) with 6.0 NH₂ and 6.0 NH per nm²", "note": "2p3/2 of Al in AlEt3, bonded to 3 C, and to N of the surface; counted from free AlEt3's Al bonded to 3 C; its sort is unchecked against measurements", "r²SCAN": -3.13, "HSE06": -3.18, "PBEsol": -3.17}, {"member": "β-Si₃N₄(0001) with 6.0 OH and 6.0 NH per nm²", "note": "2p3/2 of Al in AlEt3, bonded to 3 C, and to O of the surface; counted from free AlEt3's Al bonded to 3 C; its sort is unchecked against measurements", "r²SCAN": -1.4, "HSE06": -1.43, "PBEsol": -1.44}], "agreement": {"margin": 0.1, "all methods": {"on_each_member's_sign": {"agree": 4, "disagree": 0}, "on_each_pair's_order": {"agree": 6, "disagree": 0}}, "HSE06 against r²SCAN": {"on_each_member's_sign": {"agree": 4, "disagree": 0}, "on_each_pair's_order": {"agree": 6, "disagree": 0}, "mean_difference": -0.035, "mean_absolute_difference_as_percent_of_the_mean_size": 2.2, "mean_absolute_difference_in_changes_between_members_as_percent_of_their_mean_size": 0.5}, "PBEsol against r²SCAN": {"on_each_member's_sign": {"agree": 4, "disagree": 0}, "on_each_pair's_order": {"agree": 6, "disagree": 0}, "mean_difference": -0.0575, "mean_absolute_difference_as_percent_of_the_mean_size": 3.7, "mean_absolute_difference_in_changes_between_members_as_percent_of_their_mean_size": 1.7}}}, {"quantity": "C 1s binding energy from the clean face's vacuum level, in eV", "methods_and_checks": ["Plane-wave PAW DFT in VASP 6.6.1, as the difference of total energies with and without a core hole, corrected on a surface for the hole's periodic images. Each functional takes the same structure, which r²SCAN+rVV10 in our DFT code relaxed, mostly from a learned potential's proposal. Each element's binding energies are tied to one measured line, so the functionals' agreement on their size shows little, and it's their changes between members that test them. The runs have a frozen core, and on our test molecules r²SCAN's 2p shifts of Al, Si, P and S were on average 6 to 7% larger than all-electron PySCF's, by up to 0.6 eV, and some metals' were off by as large a share or more. A small shift whose initial- and final-state parts nearly cancel can be off by a larger one. A member with unlike atoms of an element gives the sort that its note names. Unless the quantity names an element, that atom can be of another element from one member to the next, as the one that binds comes first. Outside metals each face has its own zero, its vacuum level, so a change of binding energy between faces includes that of their potentials, and spectra wouldn't show it as it stands. Members can differ in their site and coverage, and their own records have the known errors."], "members": [{"member": "bare β-Si₃N₄(0001)", "note": "1s of C in AlEt3, bonded to 2 H, C and Al, and to Si of the surface; its sort is unchecked against measurements", "r²SCAN": 290.5, "HSE06": 290.52, "PBEsol": 290.55}, {"member": "β-Si₃N₄(0001) with 6.0 F and 6.0 NH per nm²", "note": "1s of C in AlEt3, bonded to 2 H, C and Al; its sort is unchecked against measurements", "r²SCAN": 288.2, "HSE06": 288.23, "PBEsol": 288.3}, {"member": "β-Si₃N₄(0001) with 6.0 NH₂ and 6.0 NH per nm²", "note": "1s of C in AlEt3, bonded to 2 H, C and Al; its sort is unchecked against measurements", "r²SCAN": 286.98, "HSE06": 287.0, "PBEsol": 287.1}, {"member": "β-Si₃N₄(0001) with 6.0 OH and 6.0 NH per nm²", "note": "1s of C in AlEt3, bonded to 2 H, C and Al; the mean of 2 at 288.18 and 1 at 288.63 in r²SCAN; its sort is unchecked against measurements", "r²SCAN": 288.33, "HSE06": 288.36, "PBEsol": 288.44}], "agreement": {"margin": 0.1, "all methods": {"on_each_member's_sign": {"agree": 4, "disagree": 0}, "on_each_pair's_order": {"agree": 6, "disagree": 0}}, "HSE06 against r²SCAN": {"on_each_member's_sign": {"agree": 4, "disagree": 0}, "on_each_pair's_order": {"agree": 6, "disagree": 0}, "mean_difference": 0.025, "mean_absolute_difference_as_percent_of_the_mean_size": 0.0, "mean_absolute_difference_in_changes_between_members_as_percent_of_their_mean_size": 0.4}, "PBEsol against r²SCAN": {"on_each_member's_sign": {"agree": 4, "disagree": 0}, "on_each_pair's_order": {"agree": 6, "disagree": 0}, "mean_difference": 0.095, "mean_absolute_difference_as_percent_of_the_mean_size": 0.0, "mean_absolute_difference_in_changes_between_members_as_percent_of_their_mean_size": 2.1}}}, {"quantity": "shift from free AlEt3's C bonded to 2 H, C and Al, in eV", "methods_and_checks": ["Plane-wave PAW DFT in VASP 6.6.1, as the difference of total energies with and without a core hole, corrected on a surface for the hole's periodic images. Each functional takes the same structure, which r²SCAN+rVV10 in our DFT code relaxed, mostly from a learned potential's proposal. Each element's binding energies are tied to one measured line, so the functionals' agreement on their size shows little, and it's their changes between members that test them. The runs have a frozen core, and on our test molecules r²SCAN's 2p shifts of Al, Si, P and S were on average 6 to 7% larger than all-electron PySCF's, by up to 0.6 eV, and some metals' were off by as large a share or more. A small shift whose initial- and final-state parts nearly cancel can be off by a larger one. A member with unlike atoms of an element gives the sort that its note names. Unless the quantity names an element, that atom can be of another element from one member to the next, as the one that binds comes first. Outside metals each face has its own zero, its vacuum level, so a change of binding energy between faces includes that of their potentials, and spectra wouldn't show it as it stands. Members can differ in their site and coverage, and their own records have the known errors."], "members": [{"member": "bare β-Si₃N₄(0001)", "note": "1s of C in AlEt3, bonded to 2 H, C and Al, and to Si of the surface; counted from free AlEt3's C bonded to 2 H, C and Al; its sort is unchecked against measurements", "r²SCAN": 1.14, "HSE06": 1.13, "PBEsol": 1.07}, {"member": "β-Si₃N₄(0001) with 6.0 F and 6.0 NH per nm²", "note": "1s of C in AlEt3, bonded to 2 H, C and Al; counted from free AlEt3's C bonded to 2 H, C and Al; its sort is unchecked against measurements", "r²SCAN": -1.16, "HSE06": -1.16, "PBEsol": -1.18}, {"member": "β-Si₃N₄(0001) with 6.0 NH₂ and 6.0 NH per nm²", "note": "1s of C in AlEt3, bonded to 2 H, C and Al; counted from free AlEt3's C bonded to 2 H, C and Al; its sort is unchecked against measurements", "r²SCAN": -2.38, "HSE06": -2.4, "PBEsol": -2.38}, {"member": "β-Si₃N₄(0001) with 6.0 OH and 6.0 NH per nm²", "note": "1s of C in AlEt3, bonded to 2 H, C and Al; the mean of 2 at -1.19 and 1 at -0.74 in r²SCAN; counted from free AlEt3's C bonded to 2 H, C and Al; its sort is unchecked against measurements", "r²SCAN": -1.04, "HSE06": -1.04, "PBEsol": -1.04}], "agreement": {"margin": 0.1, "all methods": {"on_each_member's_sign": {"agree": 4, "disagree": 0}, "on_each_pair's_order": {"agree": 6, "disagree": 0}}, "HSE06 against r²SCAN": {"on_each_member's_sign": {"agree": 4, "disagree": 0}, "on_each_pair's_order": {"agree": 6, "disagree": 0}, "mean_difference": -0.0075, "mean_absolute_difference_as_percent_of_the_mean_size": 0.5, "mean_absolute_difference_in_changes_between_members_as_percent_of_their_mean_size": 0.7}, "PBEsol against r²SCAN": {"on_each_member's_sign": {"agree": 4, "disagree": 0}, "on_each_pair's_order": {"agree": 6, "disagree": 0}, "mean_difference": -0.0225, "mean_absolute_difference_as_percent_of_the_mean_size": 1.6, "mean_absolute_difference_in_changes_between_members_as_percent_of_their_mean_size": 2.2}}}, {"quantity": "shift from free AlEt3's C bonded to 3 H and C, in eV", "methods_and_checks": ["Plane-wave PAW DFT in VASP 6.6.1, as the difference of total energies with and without a core hole, corrected on a surface for the hole's periodic images. Each functional takes the same structure, which r²SCAN+rVV10 in our DFT code relaxed, mostly from a learned potential's proposal. Each element's binding energies are tied to one measured line, so the functionals' agreement on their size shows little, and it's their changes between members that test them. The runs have a frozen core, and on our test molecules r²SCAN's 2p shifts of Al, Si, P and S were on average 6 to 7% larger than all-electron PySCF's, by up to 0.6 eV, and some metals' were off by as large a share or more. A small shift whose initial- and final-state parts nearly cancel can be off by a larger one. A member with unlike atoms of an element gives the sort that its note names. Unless the quantity names an element, that atom can be of another element from one member to the next, as the one that binds comes first. Outside metals each face has its own zero, its vacuum level, so a change of binding energy between faces includes that of their potentials, and spectra wouldn't show it as it stands. Members can differ in their site and coverage, and their own records have the known errors."], "members": [{"member": "bare β-Si₃N₄(0001)", "note": "1s of C in AlEt3, bonded to 3 H and C; the mean of 1 at 0.58 and 2 at 0.53 in r²SCAN; counted from free AlEt3's C bonded to 3 H and C; its sort is unchecked against measurements", "r²SCAN": 0.55, "HSE06": 0.57, "PBEsol": 0.48}, {"member": "β-Si₃N₄(0001) with 6.0 F and 6.0 NH per nm²", "note": "1s of C in AlEt3, bonded to 3 H and C; the mean of 2 at -1.17 and 1 at -0.98 in r²SCAN; counted from free AlEt3's C bonded to 3 H and C; its sort is unchecked against measurements", "r²SCAN": -1.1, "HSE06": -1.1, "PBEsol": -1.13}, {"member": "β-Si₃N₄(0001) with 6.0 NH₂ and 6.0 NH per nm²", "note": "1s of C in AlEt3, bonded to 3 H and C; counted from free AlEt3's C bonded to 3 H and C; its sort is unchecked against measurements", "r²SCAN": -2.07, "HSE06": -2.08, "PBEsol": -2.08}, {"member": "β-Si₃N₄(0001) with 6.0 OH and 6.0 NH per nm²", "note": "1s of C in AlEt3, bonded to 3 H and C; the mean of 1 at -1.17 and 2 at -0.62 in r²SCAN; counted from free AlEt3's C bonded to 3 H and C; its sort is unchecked against measurements", "r²SCAN": -0.8, "HSE06": -0.81, "PBEsol": -0.82}], "agreement": {"margin": 0.1, "all methods": {"on_each_member's_sign": {"agree": 4, "disagree": 0}, "on_each_pair's_order": {"agree": 6, "disagree": 0}}, "HSE06 against r²SCAN": {"on_each_member's_sign": {"agree": 4, "disagree": 0}, "on_each_pair's_order": {"agree": 6, "disagree": 0}, "mean_difference": 0.0, "mean_absolute_difference_as_percent_of_the_mean_size": 0.9, "mean_absolute_difference_in_changes_between_members_as_percent_of_their_mean_size": 1.2}, "PBEsol against r²SCAN": {"on_each_member's_sign": {"agree": 4, "disagree": 0}, "on_each_pair's_order": {"agree": 6, "disagree": 0}, "mean_difference": -0.0325, "mean_absolute_difference_as_percent_of_the_mean_size": 2.9, "mean_absolute_difference_in_changes_between_members_as_percent_of_their_mean_size": 2.3}}}, {"quantity": "shift from the substrate's own line, of a surface atom that the species has changed, in eV", "methods_and_checks": ["Plane-wave PAW DFT in VASP 6.6.1, as the difference of total energies with and without a core hole, corrected on a surface for the hole's periodic images. Each functional takes the same structure, which r²SCAN+rVV10 in our DFT code relaxed, mostly from a learned potential's proposal. Each element's binding energies are tied to one measured line, so the functionals' agreement on their size shows little, and it's their changes between members that test them. The runs have a frozen core, and on our test molecules r²SCAN's 2p shifts of Al, Si, P and S were on average 6 to 7% larger than all-electron PySCF's, by up to 0.6 eV, and some metals' were off by as large a share or more. A small shift whose initial- and final-state parts nearly cancel can be off by a larger one. A member with unlike atoms of an element gives the sort that its note names. Unless the quantity names an element, that atom can be of another element from one member to the next, as the one that binds comes first. Outside metals each face has its own zero, its vacuum level, so a change of binding energy between faces includes that of their potentials, and spectra wouldn't show it as it stands. Members can differ in their site and coverage, and their own records have the known errors."], "members": [{"member": "bare β-Si₃N₄(0001)", "note": "2p3/2 of surface Si bonded to 3 N, and to C of the species; its sort is unchecked against measurements", "r²SCAN": -0.57, "HSE06": -0.56, "PBEsol": -0.53}, {"member": "β-Si₃N₄(0001) with 6.0 NH₂ and 6.0 NH per nm²", "note": "1s of surface N bonded to 2 H and Si, and to Al of the species; its sort is unchecked against measurements", "r²SCAN": 2.26, "HSE06": 2.26, "PBEsol": 2.06}], "agreement": {"margin": 0.1, "all methods": {"on_each_member's_sign": {"agree": 2, "disagree": 0}, "on_each_pair's_order": {"agree": 1, "disagree": 0}}, "HSE06 against r²SCAN": {"on_each_member's_sign": {"agree": 2, "disagree": 0}, "on_each_pair's_order": {"agree": 1, "disagree": 0}, "mean_difference": 0.005, "mean_absolute_difference_as_percent_of_the_mean_size": 0.4, "mean_absolute_difference_in_changes_between_members_as_percent_of_their_mean_size": 0.4}, "PBEsol against r²SCAN": {"on_each_member's_sign": {"agree": 2, "disagree": 0}, "on_each_pair's_order": {"agree": 1, "disagree": 0}, "mean_difference": -0.08, "mean_absolute_difference_as_percent_of_the_mean_size": 8.5, "mean_absolute_difference_in_changes_between_members_as_percent_of_their_mean_size": 8.5}}}]}